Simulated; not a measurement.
{"formula": "TaC", "space_group": "Fm-3m", "property": "the elastic constants, and the bulk, shear and Young's moduli", "method": {"name": "small strains, starting from the crystal as relaxed in PBEsol", "program": "our DFT code", "run_in": "PBEsol", "as_run": ["Our DFT code strained the relaxed crystal, in PBEsol."], "in_general": "The cell is strained slightly along each independent direction, its atoms are relaxed, and the elastic constants are read from the stresses, in the ground state's own method and magnetic order. The moduli are Hill's means for a dense polycrystal at 0 K. They say how a perfect crystal gives at first, and nothing of when it yields or breaks. Our DFT code, VASP or ABINIT gives the forces and stresses, and our own scripts fit the constants to them. Outside our DFT code they also relax the atoms, and they correct VASP's stress for its cutoff."}, "notes": ["Our DFT code strained the relaxed crystal, in PBEsol."], "values": {"bulk_modulus_in_GPa": 346, "shear_modulus_in_GPa": 232, "Young's_modulus_in_GPa": 570}, "structure": {"cell": {"a": 4.44}, "sites": [["Ta", "4a", 0, 0, 0], ["C", "4b", 0.5, 0.5, 0.5]], "relaxed_in": "PBEsol", "starting_structure": "a measured one from the Crystallography Open Database"}, "notes_on_the_results": {"notes": ["Elastic constants in GPa (atoms relaxed under strains of about 2%): C₁₁ = 784, C₁₂ = 127, C₄₄ = 184.", "A polycrystal, by Hill's mean: bulk modulus 346 GPa, shear modulus 232 GPa, Young's modulus 570 GPa, Poisson's ratio 0.23."]}, "run_times": {"this_calculation": ["Our DFT code, PBEsol relaxation in a fixed cell for the elastic constants, 2 runs (2 atoms, 26×26×26 k-mesh, 1 step): 3 to 5 s each on 16 vCPUs (AMD EPYC)."]}}